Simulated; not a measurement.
{"formula": "ScAu4", "space_group": "I4/m", "property": "electric field gradients and quadrupole couplings", "method": {"name": "r²SCAN", "program": "dft", "known_error": "These runs use's own PAW data, which differ from the ground state's."}, "notes": ["The gradients are for atoms at rest. Vzz is the tensor's principal value of largest size. A coupling is the size of eQVzz/h, for the isotope's tabulated quadrupole moment Q (Stone, IAEA, INDC(NDS)-0833, 2021).", "Spin–orbit coupling is left out, which can move the gradients at and beside Au. In our tests it moved some heavy elements' by next to nothing, and Bi's in Bi₂Se₃ by over half."], "caution": "Some of these results are doubtful; see the notes after them.", "values": {"sites": {"Sc": {"Vzz_1e21_V_per_m2": -0.97, "asymmetry": 0.0, "isotope": "45Sc", "quadrupole_coupling_size_MHz": 5.15, "highest_NQR_line_MHz": 1.1}, "Au": {"Vzz_1e21_V_per_m2": -7.64, "asymmetry": 0.51, "Vzz_axis": "at right angles to c", "isotope": "197Au", "quadrupole_coupling_size_MHz": 101, "highest_NQR_line_MHz": 52.6}}}, "structure": {"cell": {"a": 6.61, "c": 4.053}, "sites": [["Sc", "2a", 0, 0, 0], ["Au", "8h", 0.2031, 0.3977, 0]], "relaxed_in": "r²SCAN", "starting_structure": "a calculated one from the Materials Project"}, "ground_state": {"method": "r²SCAN", "program": "dft", "energy_above_hull_meV_per_atom": 0, "magnetic_order": "none"}, "notes_on_the_results": {"notes": ["By Löwdin's projections in the DFT code, Au's d orbitals hold 9.70 electrons, and dxy + dx²−y² − (dxz + dyz)/2 − dz² is −0.02, with z along the axis of Vzz. These counts move charge from anions to cations, so they compare only between sites with like neighbours, and to about 0.03 electron. A positive imbalance makes Vzz more positive, but uneven p orbitals, which aren't counted, often outweigh it.", "The gradient at Au is less sure than the known error says. Those of linear gold(I) were 11 to 38% too small, and those of square-planar gold(III) up to 1.9 mm/s off, most of all where the measured one is near zero.", "At Sc, a coarser mesh of k-points may change the gradient by up to a quarter, or by 0.04 × 10²¹ V/m² where it is small."]}, "run_times": {"this_property": ["r²SCAN single point with electric field gradients (5 atoms, 4,860 k-points): 80 s on 4 vCPUs (Intel Xeon).", "r²SCAN single point with electric field gradients on a coarser k-mesh as a check (5 atoms, 2,048 k-points): 44 s on 4 vCPUs (Intel Xeon).", "r²SCAN single point (5 atoms, 1,215 k-points): 13 s on 4 vCPUs (AMD EPYC).", "Together these used 9.1 vCPU-minutes."]}}